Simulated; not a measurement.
{"formula": "RbTl2PuI6", "space_group": "R3", "property": "magnetic ground state among collinear orders", "method": {"name": "r²SCAN+rVV10", "program": "dft", "known_error": "On compounds of Ce, Yb and the actinides in our tests, it told rightly whether a magnet has a net moment or is an antiferromagnet in 29 of 41, and gave moments to 30 of 43 that have no magnetic order."}, "notes": ["The moments are spins alone, and a site's is that within a sphere whose radius is about 0.4 of its atom's shortest bond.", "The values with spin–orbit coupling rest on a further run, with no atom moved and the spins started along c. All the others leave it out. A small change in an actinide's spin doesn't show that the coupling matters little.", "A partly filled 5f shell has several states in r²SCAN, and a calculation can end in one that is up to 0.1 eV per atom above the lowest, with another gap and another ranking of the magnetic orders.", "The moments on plutonium are the spins alone, without the orbital moment, which opposes the spin and is usually as large or larger. The real moments on plutonium, and their order, may be quite different, or they may vanish. With five 5f electrons plutonium's real moment is about 1 μB at most, and with six it is zero, so a larger spin here doesn't mean a larger real moment.", "r²SCAN puts the filled 5f levels of plutonium too high and the empty ones too low, so the real gap may be much wider than r²SCAN's, as it was by 1.5 to 2 eV in our tests of three dioxides.", "With spin–orbit coupling a gap in r²SCAN+rVV10 is usually too narrow, so it needn't be nearer the real one than the gap without."], "caution": "Some of these results are doubtful; see the notes after them.", "structure": {"cell": {"a": 8.668, "c": 21.87}, "sites": [["Rb", "3a", 0, 0, 0], ["Tl", "3a", 0, 0, 0.199], ["Tl", "3a", 0, 0, 0.7209], ["Pu", "3a", 0, 0, 0.5174], ["I", "9b", 0.0573, 0.3539, 0.105], ["I", "9b", 0.0641, 0.6889, 0.273]], "relaxed_in": "r²SCAN+rVV10", "starting_structure": "a calculated one from the Alexandria database"}, "values": {"magnetic_order": "ferromagnetic", "kind_of_order_is_decided_in_this_method": false, "net_moment_μB_per_formula_unit": 5.0, "magnetisation_T": 0.12, "site_moments_μB": {"Pu": 4.93}, "with_spin_orbit": {"sizes_of_spin_moments_μB": {"Pu": 4.76}, "net_spin_moment_μB_per_formula_unit": 4.87}, "without_it_on_the_same_k_points": {"sizes_of_spin_moments_μB": {"Pu": 4.93}, "net_spin_moment_μB_per_formula_unit": 5.0}, "list_of_orders_from_another_structure_or_filling": [{"order": "spins opposed in 2/3 of the Pu–Pu pairs at 8.61 Å and 2/3 at 8.90 Å", "energy_meV_per_magnetic_atom": -21}, {"order": "spins opposed in 2/3 of the Pu–Pu pairs at 8.61 Å and 1/3 at 8.90 Å", "energy_meV_per_magnetic_atom": -18.6}, {"order": "parallel spins", "energy_meV_per_magnetic_atom": 0}, {"order": "spins opposed in none of the Pu–Pu pairs at 8.61 Å and all at 8.90 Å", "energy_meV_per_magnetic_atom": 0.3}]}, "ground_state": {"method": "r²SCAN+rVV10", "program": "dft", "energy_above_hull_meV_per_atom": 51}, "notes_on_the_results": {"notes": ["By their coarse meshes of k-points, the list's energies can be several meV off.", "The magnetic order is undecided, since the lowest states are too close to rank with confidence. One of them has opposed spins and no net moment, and the values are for another.", "This is the lowest state found from four collinear starts. The list's distances and energies, per Pu, are from rougher runs with fewer k-points, on the structure to which parallel spins first relaxed. With the two compared states relaxed and with the full k-points, the best other state lies 0.2 meV per Pu higher.", "Parallel spins gain 27 meV per Pu by a distortion that changes the crystal's symmetry, to which an opposed order led, and the comparison allows for that. Much of that gain may come from another filling of the f orbitals, and not from the atoms' moves.", "A distortion to a lower symmetry strains the crystal by up to 0.4% and shifts atoms by up to 0.03 Å, which is averaged out in the structure that is given.", "The list is from before parallel spins gained 27 meV per Pu, so its differences hold much of that gain, and aren't couplings of the spins."]}}